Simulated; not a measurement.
{"film": "amorphous In–Ga oxide (In:Ga = 1:5)", "defect": "two H in an oxygen vacancy", "method": "Plane-wave PAW DFT in VASP 6.6.1, with the potentials In_d, Ga_d_GW, Zn, O and H, at 450 eV, in a periodic amorphous cell of about 72 metal atoms, made self-consistent at the one k-point (¼, ¼, ¼). Each run begins with a rough one in PBEsol, which in a charged cell gives a BRMIX warning, as it starts from neutral atoms. Every run is a single point at a structure that r²SCAN relaxed in our DFT code, in a cell that a learned potential had quenched. A defect's structure is a minimum from a search about one site. It needn't be the lowest there, nor its charge the stable one. The cell has one defect for about 100 O, and a uniform background cancels any charge. Its O are matched to the perfect film's by the least movement, which also names any vacant site, and a distance from the defect is from the nearest of that site and its H. r²SCAN and LAK are meta-GGAs, and HSE06 is a screened hybrid. A quadrupole coupling, as NMR sees it, is C_Q = eQV_zz/h, where V_zz is the largest principal value in size of the electric field gradient at the nucleus, with the atoms at rest and no spin. η is that tensor's asymmetry, from 0 to 1, and near 1 the sign of C_Q means little. Q is 2.85783 for ²H, −25.58 for ¹⁷O, 772 for ¹¹⁵In, 107 for ⁷¹Ga and 122 for ⁶⁷Zn, in mb (Pyykkö, Mol. Phys. 116, 1328, 2018), the last good to 8%. The cores are frozen, so their polarisation is left out. The atoms described are any H, any hydroxyl's O, the nearest metal to any H on metal and, where electrons are trapped, the nearby metal or pair of metals whose spheres gain most s electrons in r²SCAN. Beside an H, those must also match the metals that hold the electrons in our DFT code. If that leaves no O or no metal, the most changed one is added, which is that within 4 Å whose 1s level the defect moves most, up or down. In, Ga and Zn count as bonded to O within 2.65, 2.35 and 2.5 Å, and to H within 2.45, 2.2 and 2.25, and H to O within 1.3.", "film's_making": "The film is modelled by 8 cubic, periodic and stoichiometric cells of 180 atoms, with no surface and no hydrogen of their own. A learned potential cooled each from a melt, at 10 K/ps from 1,900 to 700 K, at no pressure. r²SCAN relaxed the cells to zero pressure, though a cube keeps a shear stress of about 1 GPa, and aged them: it put a vacancy (neutral, and +2) or a proton at each O, or a hydride beside each metal atom, relaxed, undid that and relaxed again, and kept any form that was over 0.04 eV lower with no O–O or metal–metal bond. A wider search can still find lower ones. A sputtered or ALD film isn't made so, and its structure may differ.", "known_errors": "Against PySCF's r²SCAN with all electrons in 11 small molecules, the gradients at In, Ga and Zn were on average 10 to 12% too small with the usual potentials, and 2 to 4% with semicore ones, which free the next s and p shells. With either they were about 4% too small at O, and 3% too large at H. In four cells of amorphous InGaZnO₄, semicore potentials raised In's by 10%, Ga's by 9% and Zn's by 4%. No value here is corrected for that. In five defects' cells with the usual potentials, a cutoff of 600 eV or four k-points moved an element's in r²SCAN by under 1% on average. No larger cell was tried, and no second code has repeated a film.", "lab_check": "Against seven measured couplings of Zn, Ga and O in crystalline oxides and hydroxides, r²SCAN's median miss was 20%, which misses our bar of 15%, LAK's 20% and HSE06's 18%. r²SCAN's were 20 to 26% too small at three Ga, 43% at the one Zn, and up to 17% too large at three O. With semicore potentials, which we tried afterwards, its median miss was 18%. We found none at In or H, or in a film.", "series": "Quadrupole couplings: pairs of H in oxygen vacancies in amorphous In–Ga oxide (In:Ga = 1:5)", "cell": {"name": "cell 6, site 101", "atoms_with_no_defect": "In12 Ga60 O108", "side_Å": 13.13, "film's_density_g/cm³": 5.5}, "charge": "0", "hydrogen_is": "two H on metals", "metals_about_the_vacant_site_in_the_perfect_film": "InGa2", "atoms_within_4_Å_of_the_defect_or_described_below,_by_their_numbers_in_this_cell,_xyz_in_Å": "the vacant site: 0.13 0.05 -0.76; H 179: 0.00 0.00 0.00; H 180: -0.61 -0.14 -1.78; Ga 34: 0.70 0.62 1.21; Ga 24: 0.14 -1.51 -1.20; In 9: 0.62 0.75 -2.97; O 108: 1.73 -1.02 -2.03; Ga 71: -2.47 1.26 -2.24; O 144: -2.72 -0.45 -3.05; O 142: -1.28 -2.55 -1.73; O 145: -1.09 1.97 -3.22; O 132: 0.57 -2.55 0.25; O 162: 0.02 -0.92 -4.26; O 75: -2.39 1.38 -0.37; O 86: 1.30 -0.75 2.29; O 121: -0.21 1.77 2.21; O 136: 2.29 1.57 0.59; O 91: 0.87 2.61 -1.77; Ga 41: -2.99 -1.79 -1.78; O 130: -1.78 -1.55 2.05; Ga 51: -1.76 -1.35 -4.48; Ga 22: -0.83 -2.97 1.35; O 73: -3.72 -1.09 -0.29; Ga 58: 1.90 3.14 -0.38; Ga 26: 3.32 -1.69 -1.43; O 128: 3.41 -1.49 0.39; In 5: 2.17 -2.58 1.72; O 87: 2.32 0.88 -4.18; Ga 47: -0.51 3.71 -2.59", "nuclei": [{"nucleus": "²H of atom 179", "is": "an H on metal", "neighbours_(and_how_many_O_each_metal_has)": "Ga at 1.53 Å (3 O), Ga at 1.93 Å (3 O); nearest O at 2.62 and 2.74 Å; H at 1.89 Å", "C_Q_MHz": {"r²SCAN": 0.101, "LAK": 0.105, "HSE06": 0.102}, "η": {"r²SCAN": 0.06, "LAK": 0.06, "HSE06": 0.06}}, {"nucleus": "²H of atom 180", "is": "an H on metal", "neighbours_(and_how_many_O_each_metal_has)": "Ga at 1.67 Å (3 O), In at 1.93 Å (5 O); nearest O at 2.48 and 2.51 Å; H at 1.89 Å", "C_Q_MHz": {"r²SCAN": 0.05, "LAK": 0.052, "HSE06": 0.052}, "η": {"r²SCAN": 0.86, "LAK": 0.86, "HSE06": 0.85}}, {"nucleus": "¹⁷O of atom 75", "is": "the most changed O within 4 Å", "neighbours_(and_how_many_O_each_metal_has)": "Ga at 1.88 Å (4 O), Ga at 1.93 Å (5 O), Ga at 1.95 Å (5 O)", "from_the_defect_Å": 2.73, "in_the_perfect_film": "Ga at 1.87 Å (4 O), Ga at 1.91 Å (5 O), Ga at 1.92 Å (5 O)", "moved_from_there_Å": 0.07, "in_the_perfect_film_in_r²SCAN": {"C_Q_MHz": 4.82, "η": 0.15}, "C_Q_MHz": {"r²SCAN": 4.51, "LAK": 4.28, "HSE06": 4.59}, "η": {"r²SCAN": 0.12, "LAK": 0.12, "HSE06": 0.12}}, {"nucleus": "⁷¹Ga of atom 34", "is": "the nearest metal to an H on metal", "neighbours": "O at 1.78, 1.85 and 1.95 Å; H at 1.53 Å; nearest metal Ga at 3.17 Å", "from_the_defect_Å": 1.53, "in_the_perfect_film": "O at 1.78, 1.85, 1.87 and 1.95 Å; nearest metal Ga at 3.17 Å", "moved_from_there_Å": 0.29, "in_the_perfect_film_in_r²SCAN": {"C_Q_MHz": 21.2, "η": 0.82}, "C_Q_MHz": {"r²SCAN": -27.5, "LAK": -27.1, "HSE06": -28.3}, "η": {"r²SCAN": 0.94, "LAK": 0.95, "HSE06": 0.92}}, {"nucleus": "⁷¹Ga of atom 24", "is": "the nearest metal to an H on metal", "neighbours": "O at 1.84, 1.84 and 1.86 Å; H at 1.67 and 1.93 Å; nearest metal In at 2.91 Å", "from_the_defect_Å": 1.61, "in_the_perfect_film": "O at 1.81, 1.81, 1.84 and 1.86 Å; nearest metal In at 2.94 Å", "moved_from_there_Å": 0.31, "in_the_perfect_film_in_r²SCAN": {"C_Q_MHz": -16.9, "η": 0.5}, "C_Q_MHz": {"r²SCAN": 31.4, "LAK": 31.5, "HSE06": 32.7}, "η": {"r²SCAN": 0.17, "LAK": 0.18, "HSE06": 0.17}}], "other_atoms_within_4_Å": {"columns": "the atom (and its neighbours), its distance from the defect in Å, C_Q in MHz in the perfect film in r²SCAN, the same here in r²SCAN, LAK and HSE06, and η here in r²SCAN", "rows": ["In 9 (5 O and 1 H, was 6 O) 1.93 -155 -204 -200 -211 0.97", "O 108 (InGa2) 2.31 4.48 4.90 4.52 5.12 0.45", "Ga 71 (4 O) 2.36 -19.9 -17.5 -17.5 -18.2 0.46", "O 144 (Ga3) 2.48 5.48 5.53 5.35 5.63 0.34", "O 142 (Ga3) 2.51 4.44 4.05 3.82 4.18 0.52", "O 145 (InGa2) 2.59 4.64 4.35 4.10 4.52 0.42", "O 132 (InGa2) 2.62 4.32 4.70 4.38 4.89 0.50", "O 162 (In2Ga) 2.67 6.09 5.85 5.44 6.07 0.45", "O 86 (In2Ga) 2.74 4.80 4.42 4.03 4.68 0.36", "O 121 (Ga2) 2.84 -5.76 -4.90 -4.50 -5.16 0.79", "O 136 (Ga3) 2.84 5.46 5.51 5.17 5.64 0.13", "O 91 (InGa2) 2.86 5.20 5.22 4.86 5.46 0.43", "Ga 41 (4 O) 2.90 24.7 22.6 22.9 23.4 0.44", "O 130 (InGa2) 3.13 4.28 4.39 4.12 4.51 0.83", "Ga 51 (5 O) 3.17 -14.4 -12.4 -12.6 -13.0 0.50", "Ga 22 (4 O) 3.37 -15.5 -14.9 -14.9 -15.6 0.74", "O 73 (InGa2) 3.58 4.76 4.94 4.56 5.16 0.50", "Ga 58 (4 O) 3.58 22.5 21.8 21.7 22.4 0.48", "Ga 26 (4 O) 3.70 5.3 8.9 8.9 9.3 0.27", "O 128 (InGa2) 3.74 5.45 5.74 5.39 5.93 0.20", "In 5 (6 O) 3.79 -179 -209 -208 -220 0.81", "O 87 (InGa2) 3.93 5.49 5.19 4.89 5.38 0.35", "Ga 47 (5 O) 3.93 9.3 8.5 8.4 8.8 0.70"]}, "run_times": ["r²SCAN ground state, with core levels and field gradients, in VASP, 2 runs (180 to 181 atoms): 538 to 748 s each on 16 vCPUs (Intel Xeon).", "LAK ground state, with core levels and field gradients, in VASP (181 atoms): 826 s on 16 vCPUs (Intel Xeon).", "HSE06 ground state, with core levels and field gradients, in VASP (181 atoms): 3,229 s on 16 vCPUs (Intel Xeon)."]}